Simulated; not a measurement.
{"formula": "Fe2BeSi", "space_group": "I4/mmm", "property": "band gap", "method": {"name": "HSE06, without phonons or spin–orbit coupling", "program": "dft", "known_error": "In our tests HSE06 closed several narrow gaps, of up to 0.3 eV, and an optical one of 0.75 eV. A zero can also be false where the real crystal has a lower symmetry."}, "notes": ["The remaining notes are on the crystal's structure and ground state.", "r²SCAN puts the magnetic metals Cr, Fe and Co too low in energy beside many of their compounds, so one that has been made can seem unstable, most of all where that element is among its competing phases.", "r²SCAN can give a metal moments that are too large, or that the real one lacks, and can choose the wrong order."], "caution": "Some of these results are doubtful; see the notes after them.", "values": {"band_gap_eV": 0.0}, "structure": {"cell": {"a": 3.932, "c": 5.12}, "sites": [["Fe", "4d", 0, 0.5, 0.25], ["Be", "2a", 0, 0, 0], ["Si", "2b", 0, 0, 0.5]], "relaxed_in": "r²SCAN", "starting_structure": "a calculated one from the Materials Project"}, "ground_state": {"method": "r²SCAN", "program": "dft", "energy_above_hull_meV_per_atom": 72, "band_gap_eV": 0.0, "magnetic_order": "antiferromagnetic"}, "notes_on_the_results": {"notes": ["The moments change markedly in HSE06: one on Fe is 2.40 μB, against 1.56 μB in r²SCAN.", "In a metal a hybrid usually overstates the moments of d electrons, so the larger moment needn't be the right one.", "The remaining notes are on the crystal's structure and ground state.", "The crystal's relaxation began in space group Fm-3m with 4 atoms in the primitive cell, and didn't keep that symmetry.", "Against the structure on which the magnetic orders were first compared, the lowest one's relaxation strains the crystal by up to 4.4%."]}, "run_times": {"this_property": ["HSE06 single point with band energies (8 atoms, 216 k-points, bands at 7 k-points, spin-polarised): 25 s on 16 vCPUs (Intel Xeon).", "HSE06 single point (8 atoms, 216 k-points, spin-polarised): 11 s on 16 vCPUs (AMD EPYC).", "Together these used 9.6 vCPU-minutes."]}}